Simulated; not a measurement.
{"formula": "MgNb2Se4", "space_group": "C2/m", "property": "magnetic moments under pressure", "method": {"name": "r²SCAN, from cells of slightly less and more volume with the shape and atoms relaxed, at 0 K", "program": "dft", "known_error": "In our tests of r²SCAN on three strongly magnetic metals, the net moment's fall with pressure was within 12% of the measured one in two of them, but three times too small in YFe₂, and in 29 crystals whose d ln m/d ln V was 1 or more, another meta-GGA found no magnetic order in half, and typically differed by a factor of two in the rest."}, "caution": "The crystal's structure or ground state is in some doubt; see the notes after the results.", "values": {"log_moment_slope_with_log_volume": null, "hydrostatic_bulk_modulus_GPa": 73.8}, "structure": {"cell": {"a": 14.305, "b": 3.539, "c": 6.336, "beta": 114.46}, "sites": [["Mg", "2a", 0, 0, 0], ["Nb", "4i", 0.2545, 0, 0.3168], ["Se", "4i", 0.1082, 0, 0.4582], ["Se", "4i", 0.357, 0, 0.0161]], "relaxed_in": "r²SCAN", "starting_structure": "a calculated one from the Alexandria database"}, "ground_state": {"method": "r²SCAN", "program": "dft", "energy_above_hull_meV_per_atom": 35, "magnetic_order": "ferromagnetic", "kind_of_order_is_decided_in_this_method": false}, "notes_on_the_results": {"notes": ["With 2% less and more volume (steps of 0.02 in ln V), and the shape and atoms relaxed, in the same magnetic order, the pressure changes by +1.55 and −1.40 GPa, which is a bulk modulus of 73.8 GPa. Each 1% of volume changes a by 0.41%, b by 0.30% and c by 0.28%, and the angles too.", "The moments are too weak for a slope, at 0.046 μB per atom. From the squeezed cell to the stretched one, the integral of the spin density's size is 0.041, 0.046 and 0.049 μB per atom.", "The remaining notes are on the crystal's structure and ground state.", "The magnetic order is undecided, since the lowest states are too close to rank with confidence. DFT often gives a metal weak moments that the real one lacks, so this one's may not be real."]}, "run_times": {"this_property": ["r²SCAN relaxation in a fixed cell, 9 runs (7 atoms, 648 k-points, spin-polarised): from 24 s (3 steps) to 51 s (5 steps) on 16 vCPUs (AMD EPYC), summing to 5.5 min."]}}